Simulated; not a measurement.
{"formula": "MgAl2O4", "space_group": "Fd-3m", "property": "the elastic constants, and the bulk, shear and Young's moduli", "method": {"name": "small strains, starting from the crystal as relaxed in revPBE", "program": "our DFT code", "run_in": "revPBE", "as_run": ["Our DFT code strained the relaxed crystal, in revPBE."], "in_general": "The cell is strained slightly along each independent direction, its atoms are relaxed, and the elastic constants are read from the stresses, in the ground state's own method and magnetic order. The moduli are Hill's means for a dense polycrystal at 0 K. They say how a perfect crystal gives at first, and nothing of when it yields or breaks. Our DFT code, VASP or ABINIT gives the forces and stresses, and our own scripts fit the constants to them. Outside our DFT code they also relax the atoms, and they correct VASP's stress for its cutoff."}, "notes": ["Our DFT code strained the relaxed crystal, in revPBE."], "values": {"bulk_modulus_in_GPa": 173, "shear_modulus_in_GPa": 95, "Young's_modulus_in_GPa": 240}, "structure": {"origin_choice": 2, "cell": {"a": 8.219}, "sites": [["Mg", "8a", 0.125, 0.125, 0.125], ["Al", "16d", 0.5, 0.5, 0.5], ["O", "32e", 0.2636, 0.2636, 0.2636]], "relaxed_in": "revPBE", "starting_structure": "a measured one from the Crystallography Open Database"}, "notes_on_the_results": {"notes": ["Elastic constants in GPa (atoms relaxed under strains of about 1%): C₁₁ = 245, C₁₂ = 137, C₄₄ = 138.", "A polycrystal, by Hill's mean: bulk modulus 173 GPa, shear modulus 94.8 GPa, Young's modulus 240 GPa, Poisson's ratio 0.27."]}, "run_times": {"this_calculation": ["Our DFT code, revPBE relaxation in a fixed cell for the elastic constants, 2 runs (14 atoms, 5×5×5 k-mesh, 4 steps): 10 s each on 4 vCPUs (Intel Xeon)."]}}